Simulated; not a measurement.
{"formula": "La5Pt4Au", "space_group": "Immm", "property": "electric field gradients and quadrupole couplings", "method": {"name": "r²SCAN", "program": "dft", "known_error": "These runs use's own PAW data, which differ from the ground state's."}, "notes": ["The gradients are for atoms at rest. Vzz is the tensor's principal value of largest size. A coupling is the size of eQVzz/h, for the isotope's tabulated quadrupole moment Q (Stone, IAEA, INDC(NDS)-0833, 2021). A site's number counts its element's sites in the structure's order.", "Spin–orbit coupling is left out, which can move the gradients at and beside Pt and Au. In our tests it moved some heavy elements' by next to nothing, and Bi's in Bi₂Se₃ by over half."], "values": {"sites": {"La1": {"Vzz_1e21_V_per_m2": 2.69, "asymmetry": 0.23, "isotope": "139La", "quadrupole_coupling_size_MHz": 13.4, "highest_NQR_line_MHz": 2.86}, "La2": {"Vzz_1e21_V_per_m2": -0.84, "asymmetry": 0.14, "isotope": "139La", "quadrupole_coupling_size_MHz": 4.2, "highest_NQR_line_MHz": 0.899}, "La3": {"Vzz_1e21_V_per_m2": -0.9, "asymmetry": 0.37, "isotope": "139La", "quadrupole_coupling_size_MHz": 4.5, "highest_NQR_line_MHz": 0.95}, "Pt1": {"Vzz_1e21_V_per_m2": 0.75, "asymmetry": 0.79}, "Pt2": {"Vzz_1e21_V_per_m2": -3.66, "asymmetry": 0.65}, "Au": {"Vzz_1e21_V_per_m2": 7.4, "asymmetry": 0.18, "Vzz_axis": "along b (towards a neighbouring La)", "isotope": "197Au", "quadrupole_coupling_size_MHz": 97.9, "highest_NQR_line_MHz": 49.2}}}, "structure": {"cell": {"a": 4.261, "b": 6.05, "c": 21.445}, "sites": [["La", "2a", 0, 0, 0], ["La", "4i", 0, 0, 0.1975], ["La", "4i", 0, 0, 0.3919], ["Pt", "4j", 0.5, 0, 0.0985], ["Pt", "4j", 0.5, 0, 0.2971], ["Au", "2d", 0.5, 0, 0.5]], "relaxed_in": "r²SCAN", "starting_structure": "a calculated one from the Alexandria database"}, "ground_state": {"method": "r²SCAN", "program": "dft", "energy_above_hull_meV_per_atom": 31, "magnetic_order": "none"}, "notes_on_the_results": {"notes": ["By Löwdin's projections in the DFT code, Au's d orbitals hold 9.61 electrons, and dxy + dx²−y² − (dxz + dyz)/2 − dz² is +0.02, with z along the axis of Vzz. These counts move charge from anions to cations, so they compare only between sites with like neighbours, and to about 0.03 electron. A positive imbalance makes Vzz more positive, but uneven p orbitals, which aren't counted, often outweigh it.", "The gradient at Pt1 and Pt2 is what is left of large parts that cancel.", "The gradient at Au is less sure than the known error says. Those of linear gold(I) were 11 to 38% too small, and those of square-planar gold(III) up to 1.9 mm/s off, most of all where the measured one is near zero.", "At La1, La2, La3, Pt1 and Pt2, a coarser mesh of k-points may change the gradient by up to a quarter, or by 0.04 × 10²¹ V/m² where it is small.", "We haven't compared a gradient at Pt1 and Pt2 with measurement, so the known error doesn't cover it."]}, "run_times": {"this_property": ["r²SCAN single point with electric field gradients (10 atoms, 1,620 k-points): 69 s on 16 vCPUs (Intel Xeon).", "r²SCAN single point with electric field gradients on a coarser k-mesh as a check (10 atoms, 675 k-points): 3.5 min on 4 vCPUs (Intel Xeon).", "r²SCAN single point (10 atoms, 336 k-points): 51 s on 4 vCPUs (AMD EPYC).", "Together these used 36 vCPU-minutes."]}}